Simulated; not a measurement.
{"formula": "Rb2K2O(NO2)2", "space_group": "Immm", "property": "effective masses", "method": {"name": "r²SCAN without spin–orbit coupling or phonons, as the bare bands' conductivity masses, averaged over each edge's carriers at 300 K", "program": "The DFT code and BoltzTraP2 26.3.1"}, "notes": ["A carrier's mass is the harmonic mean over directions.", "The distance to the next band is the least at one k-point, among the states within 0.1 eV of the edge.", "Values are capped at 50 mₑ. A heavier mass is only rough, and the interpolation's noise can make it far too light.", "Coordinates of k are in the reciprocal axes of the conventional cell."], "caution": "Some of these results are doubtful; see the notes after them.", "values": {"electron_mass_mₑ": 4.3, "electron_masses_by_direction_mₑ": {"along a": 2.9, "along b": 2.9, "along c": "over 50"}, "electron_density_of_states_mass_mₑ": 5.6, "effective_density_of_conduction_states_at_300_K_per_cm3": 3.3e+20, "conduction_bottom_at": "zone-boundary point k = (0.5, 0, 0.5)", "distance_to_the_next_conduction_band_eV": 0.03, "hole_mass_mₑ": 2.0, "hole_masses_by_direction_mₑ": {"along a": 0.71, "along b": 16, "along c": "over 50"}, "hole_density_of_states_mass_mₑ": 4.7, "effective_density_of_valence_states_at_300_K_per_cm3": 2.5e+20, "valence_top_at": "Γ", "distance_to_the_next_valence_band_eV": 0.16}, "structure": {"cell": {"a": 5.137, "b": 5.359, "c": 16.503}, "sites": [["Rb", "4i", 0, 0, 0.1644], ["K", "2b", 0, 0.5, 0.5], ["K", "2d", 0.5, 0, 0.5], ["N", "4i", 0, 0, 0.3843], ["O", "2a", 0, 0, 0], ["O", "8l", 0, 0.1989, 0.3438]], "relaxed_in": "r²SCAN", "starting_structure": "a calculated one, made by putting other elements into a structure from the Materials Project or the Crystallography Open Database and relaxing it with the learned potential PET-OMat"}, "ground_state": {"method": "r²SCAN", "program": "dft", "energy_above_hull_meV_per_atom": 46, "magnetic_order": "none"}, "notes_on_the_results": {"notes": ["Electrons, whose edge lies at the zone-boundary point k = (0.5, 0, 0.5): 2.89 mₑ along a, 2.94 along b and 87 along c, with a harmonic mean of 4.30. Their density-of-states mass, with all bands and valleys, is 5.61 mₑ. At the edge's own wavevector, the next band lies 0.11 eV higher. Among the states within 0.1 eV of the edge, that vertical distance falls to about 0.03 eV.", "Holes, whose edge lies at Γ: 0.71 mₑ along a, 15.7 along b and 88 along c, with a harmonic mean of 2.01. Their density-of-states mass, with all bands and valleys, is 4.68 mₑ. At the edge's own wavevector, the next band lies 0.25 eV lower. Among the states within 0.1 eV of the edge, that vertical distance falls to about 0.16 eV.", "The gap of these bands, 0.14 eV, is well under HSE06's with spin–orbit coupling, 1.41, so their edges may be other states than the real ones, or have other shapes.", "The remaining notes are on the crystal's structure and ground state.", "In r²SCAN, a gap as narrow as this crystal's is often half the real one, or less."], "on_the_method": {"known_error": "We have no test on bands as narrow as its electrons', whose masses depend strongly on the functional, and whose real carriers often hop as small polarons."}}, "run_times": {"this_property": ["r²SCAN single point with band energies, 2 runs (11 atoms, 120 k-points): 10 s (bands at 1 k-point) and 32 s (bands at 48 k-points) on 4 vCPUs (Intel Xeon).", "r²SCAN single point with band energies, 4 runs (11 atoms, 120 k-points): from 9 s (bands at 215 k-points) to 23 s (bands at 320 k-points) on 16 vCPUs, summing to 65 s.", "BoltzTraP2, band interpolation and Boltzmann transport (11 atoms, 5 bands, 473 irreducible k-points): 4 s on 4 vCPUs (AMD EPYC).", "Together these used 20 vCPU-minutes."]}}